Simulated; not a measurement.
{"formula": "BiIn2SbO8", "space_group": "Cmmm", "property": "orbital make-up of the electronic states", "method": {"name": "r²SCAN, with Löwdin's projections of the states", "program": "our DFT code", "known_error": "In our tests on 61 crystals, our DFT code and VASP agreed within 0.05 eV on a centre and 1 point on a share nine times in ten, but another choice of orbitals often changes a share by 10 to 60% of itself, and typically moves a centre by 0.1 eV, or by 0.3 for an early metal's d and 0.7 for a metal's p."}, "notes": ["Our DFT code projects the states on free atoms' orbitals, made orthogonal by Löwdin's method, and our own script averages over energy, so counts and shares are approximate.", "A shell's centre is the mean energy of the middle 80% of its filled states, over all its element's atoms, and its marks are the means around their 10% and 90% points. Its count includes its share of the bonds, so a formally empty shell has one too.", "What a shell has below the lowest energy that is counted, as in the 2s bands of N, O and F, is left out, so its count can be short.", "Energies are from the valence-band top, and states are counted down to −12 eV, or −17 for Bi 6s, In 5s and Sb 5s. A shell may have gaps between its marks, so its centre is a mean and needn't be a level. Weight in a distant band can pull a mark far out, and the centre too.", "The shares of the highest filled and the lowest empty state are means over any states that are degenerate with them. Those within 0.3 eV can differ, since a flatter band nearby can outweigh that state.", "The rest of the states lies in shells that aren't named, such as most elements' outer s, or in no orbital, as between the atoms.", "These states are calculated without spin–orbit coupling, which would split Bi 6p, In 5p and Sb 5p.", "The remaining notes are on the crystal's structure and ground state.", "The gap of an oxide of Zn, Cd, In or tetravalent Sn in r²SCAN is often half the real one."], "structure": {"cell": {"a": 6.72, "b": 6.997, "c": 6.54}, "sites": [["Bi", "2a", 0, 0, 0], ["In", "4l", 0, 0.5, 0.2563], ["Sb", "2d", 0, 0, 0.5], ["O", "4g", 0.3039, 0, 0], ["O", "4h", 0.2911, 0, 0.5], ["O", "8n", 0, 0.1865, 0.2625]], "relaxed_in": "r²SCAN", "starting_structure": "a calculated one from the Alexandria database"}, "values": {"filled_shells": {"Bi 6s": {"electrons_per_atom": 1.0, "centre_eV": -9.08, "lower_mark_eV": -10.4, "upper_mark_eV": -7.5}, "Bi 6p": {"electrons_per_atom": 1.1, "centre_eV": -4.16, "lower_mark_eV": -5.5, "upper_mark_eV": -2.5}, "In 5s": {"electrons_per_atom": 0.5, "centre_eV": -4.95, "lower_mark_eV": -6.9, "upper_mark_eV": -3.0}, "In 5p": {"electrons_per_atom": 0.7, "centre_eV": -3.22, "lower_mark_eV": -5.4, "upper_mark_eV": -1.7}, "Sb 5s": {"electrons_per_atom": 0.7, "centre_eV": -7.91, "lower_mark_eV": -10.0, "upper_mark_eV": -6.5}, "Sb 5p": {"electrons_per_atom": 1.1, "centre_eV": -4.46, "lower_mark_eV": -5.6, "upper_mark_eV": -2.7}, "O 2p": {"electrons_per_atom": 4.9, "centre_eV": -2.26, "lower_mark_eV": -5.4, "upper_mark_eV": -0.6}}, "shares_within_0.3_eV_of_the_valence_band_top_percent": {"O 2p": 98, "the rest": 1}, "shares_within_0.3_eV_of_the_conduction_band_bottom_percent": {"O 2p": 32, "Bi 6s": 22, "In 5s": 17, "Sb 5s": 9, "In 5p": 1, "the rest": 20}, "shares_of_the_highest_filled_state_percent": {"O 2p": 100}, "shares_of_the_lowest_empty_state_percent": {"O 2p": 24, "Bi 6s": 23, "In 5s": 21, "Sb 5s": 10, "the rest": 22}}, "ground_state": {"method": "r²SCAN", "program": "our DFT code", "energy_above_hull_meV_per_atom": 31, "magnetic_order": "none"}, "run_times": {"this_property": ["Our DFT code, r²SCAN single point with density of states (12 atoms, 180 k-points, 1,296-point k-mesh for the density of states): 16 s on 16 vCPUs (AMD EPYC)."]}}